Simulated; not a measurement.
{"formula": "HgGeSe", "space_group": "P3m1", "property": "spin–orbit splittings at the band edges", "method": {"name": "r²SCAN with spin–orbit coupling", "program": "dft", "known_error": "In our tests on 11 semiconductors with no atom heavier than tellurium, r²SCAN's split-off energies were typically 5% under the measured ones (in Carrier and Wei, arXiv:cond-mat/0403409), while its gaps are usually too narrow, and its spin splittings have had only one test against measurement (Sakano et al., arXiv:1205.3005)."}, "notes": ["The bands, and so the gap, were made self-consistent with spin–orbit coupling, with no atom moved.", "Coordinates of k are in the reciprocal axes of the conventional cell.", "The remaining notes are on the crystal's structure and ground state.", "With spin–orbit coupling a gap in r²SCAN+rVV10 is usually too narrow, so it needn't be nearer the real one than the gap without."], "caution": "Some of these results are doubtful; see the notes after them.", "values": {"r²SCAN_gap_without_the_coupling_eV": 0.22, "r²SCAN_gap_with_the_coupling_eV": 0.1, "valence_top_at": "near k = (0.03, 0.03, 0)", "conduction_bottom_at": "M", "valence_spin_splitting_meV": 57, "conduction_spin_splitting_meV": 0, "conduction_spin_splitting_coefficient_α_eV_Å": 0.21}, "structure": {"cell": {"a": 3.623, "c": 7.21}, "sites": [["Hg", "1a", 0, 0, 0], ["Ge", "1b", "1/3", "2/3", 0.3781], ["Se", "1c", "2/3", "1/3", 0.5767]], "relaxed_in": "r²SCAN+rVV10", "starting_structure": "a calculated one from the Alexandria database"}, "ground_state": {"method": "r²SCAN+rVV10", "program": "dft", "energy_above_hull_meV_per_atom": 97, "magnetic_order": "none"}, "notes_on_the_results": {"notes": ["r²SCAN's gap with the coupling, 0.10 eV, is well under HSE06's with spin–orbit coupling, 0.21, which can make the spin splittings many times too large.", "Without the coupling, neither edge is a threefold level that lies clear of the other bands, so no split-off energy is given.", "Spins at the valence edge: the band's two branches lie 57 meV apart. The edge lies 0.096 Å⁻¹ from Γ, where time reversal makes them meet, and 29 meV higher than the band there. The mean of the two branches is higher at the edge too, and without the coupling the edge already lies 0.09 Å⁻¹ from Γ. So it has been moved by something besides the splitting, and no linear coefficient describes it. Close to Γ the band's branches part by 2αk, with α of 0.40 eV Å across [0 0 1] and next to nothing along it, which doesn't count as the edge's.", "Spins at the conduction edge: the band's two branches lie within 1 meV of each other. Near M they part by 2αk, with a linear coefficient α of 0.21 eV Å roughly along [2 1 0] and next to nothing across it. The spins keep mostly to one axis, along [0 1 0]. Their component along it makes up 100% of their squared length, with each direction of k weighted by its splitting squared. The points that are equivalent to it, or nearly, have other axes, and over them all the share is 50%. Rashba's pattern makes up 53% of the spins' squared length, with the same weights.", "The remaining notes are on the crystal's structure and ground state.", "Another structure of this formula, one from Alexandria in space group P2_1/m, lies 25 meV per atom below the crystal.", "In r²SCAN+rVV10, a gap as narrow as this crystal's is often half the real one, or less."]}, "run_times": {"this_property": ["r²SCAN single point, 2 runs (3 atoms): 7 s (196 k-points) and 9 s (500 k-points) on 4 vCPUs (AMD EPYC).", "r²SCAN single point with band energies, 4 runs (3 atoms, 375 k-points): from 8 s (bands at 23 k-points) to 18 s (bands at 208 k-points) on 4 vCPUs (AMD EPYC), summing to 43 s.", "r²SCAN+SOC single point with band energies (3 atoms, 243 k-points, with a search for the band edges over many further k-points): 22 s on 4 vCPUs (AMD EPYC).", "Together these used 5.4 vCPU-minutes."]}}